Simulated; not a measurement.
{"material": "amorphous SiO₂/largely crystalline HfO₂ with an oxide layer of 75% Dy and 25% Al", "family": "dipole layers between amorphous silica and largely crystalline hafnia", "design": {"dopant": "Dy", "codopant": "Al", "share": 25}, "added_cations_1e14_per_cm2": {"Al": 1.81, "Dy": 5.44}, "method": "Learned potentials made this structure. NEP89 quenched the two films, and PET-MAD relaxed them, and then, with every mass set to 25 u, melted the middle of the stack at 5000 K, held it at 3200 K for 4.5 ps, cooled it to 1400 K in 9 ps and then to 100 K, and relaxed it. r²SCAN in our DFT code at 500 eV (PAW, Γ point, dipole correction) then relaxed it for up to 12 steps, towards 0.12 eV/Å. Atoms tagged 0 stayed where the potentials put them, and those tagged 2 moved as one body. The undoped stacks' and crystalline oxides' values were calculated beforehand in our DFT code, with the same PAW files. A threshold shift is the vacuum step of a blank, which is the same stack with a layer of HfO₂, less this stack's. The learned potential is poor for open 4f shells, so it melted Y in place of Dy, and only the DFT relaxation tells the two apart. There Dy is trivalent, with its 4f electrons held in the core, so their levels are left out of the gap.", "check_against_measurements": "This method missed its check: for six elements, differences between mean shifts were 0.32 V off, where 0.25 was allowed and predicting no change gives 0.44. That supports a large change's direction, and not its size. The other quantities are unchecked. Measured with Al alone, in other stacks: +40 mV for each 10¹⁴/cm² (Suarez-Segovia et al., IEEE Electron Device Letters), and +0.12 V for 0.56 nm of its oxide (Zheng et al., IEEE Transactions on Electron Devices, 2022). Measured with Dy alone, in other stacks: about −0.25 V from a 1 nm cap, of which an unknown share reached the interface (Van Elshocht et al., Journal of Vacuum Science and Technology B 27, 209, 2009).", "limits": "There is no silicon channel, gate metal or fixed charge, and the layer was put at the interface by hand. The potentials have no explicit long-range electrostatics. PET-MAD's energies favour large dipoles more than r²SCAN's do, so it probably exaggerates differences between layers. The slab's free faces can set its gap. The melt's height is fixed by an assumed volume for each oxide, which the added thickness mostly repeats.", "note": "This is one small glass. Its step scatters from glass to glass by 0.6 to 1.2 V, depending on the layer, so only the mean of many is a prediction. A state's shares are as our DFT code divides it among the atoms, and another division would give other shares.", "caution": "Some of these results are doubtful; see the notes after them.", "zero_of_the_shifts": "The blank only adds HfO₂ to HfO₂, which should shift nothing, yet its vacuum step lies 0.26 ± 0.05 V from that of the stack with no layer, for an unknown cause. So the zero of these shifts is unsure by about that much, and those from the blank were mostly more negative than the measured ones.", "threshold_shift_of_all_cells_V": {"mean": -0.287, "standard_error": 0.082, "cells": 128, "mean_from_the_stack_with_no_layer": -0.023}, "r2SCAN": {"vacuum_step_hafnia_less_silica_eV": -0.793, "slab_gap_eV": 4.445, "highest_filled_state_shares": {"O": 0.95, "Si": 0.03, "Hf": 0.0, "Dy": 0.01, "Al": 0.0}, "lowest_empty_state_shares": {"O": 0.48, "Si": 0.0, "Hf": 0.5, "Dy": 0.01, "Al": 0.0}, "threshold_shift_V": 0.339, "largest_force_left_eV_per_angstrom": 0.069, "dopants": {"Al": {"effective_coordination_number": 4.08, "oxygen_bond_angstrom": 1.797, "share_of_its_oxygens_on_Si": 0.44, "share_of_its_oxygens_on_Hf": 0.44}, "Dy": {"effective_coordination_number": 5.31, "oxygen_bond_angstrom": 2.252, "share_of_its_oxygens_on_Si": 0.44, "share_of_its_oxygens_on_Hf": 0.56}}, "Si_O_Si_bridges": 41, "oxygens_on_one_Si": 14, "O_O_bonds": 0}, "structure_from_the_learned_potentials": {"cell_angstrom": [10.5, 10.5, 29.0], "elements": "O O Si Si Si O O O Si O O Si O O Si O Si O Si Si O O O O O Si O Si O O O O Si O Si Si O O Si O O O O Si O O O O O O Si O O Si O O O O O O Si O Si O Si Si O O O Si Si O O O O O O O Hf O O Hf O Hf O Hf Hf O Hf O Hf Hf O O Hf O O O Hf O O O O O O Hf O O Hf O O Hf O O Hf O Hf O Hf O Hf Hf Hf O Hf O Hf O O O Hf O O O O O O O O O Hf O O Hf Dy O Dy Dy O O O O O Al O Dy Dy O O O Dy Al O O", "tags": "11100011100110011011101000011110000000100010011110101111001111101011100022111121112122111221121122212221122111211111211112212211121212112211111211111111111111111111", "positions_angstrom": [[4.921, 9.678, 10.756], [9.693, 0.501, 10.579], [10.033, 2.048, 10.828], [5.177, 0.056, 6.78], [10.236, 8.836, 7.166], [8.065, 0.122, 8.479], [1.22, 5.867, 14.68], [2.039, 10.263, 10.509], [7.047, 2.662, 10.781], [1.141, 4.42, 7.56], [4.697, 5.555, 5.6], [0.796, 6.533, 11.064], [7.0, 2.802, 12.41], [2.021, 5.082, 5.195], [1.091, 3.98, 5.994], [10.15, 2.282, 12.388], [5.776, 2.524, 13.494], [6.965, 6.523, 6.743], [9.043, 9.99, 9.569], [4.905, 4.715, 9.452], [9.729, 6.95, 11.165], [5.476, 10.496, 8.343], [8.049, 6.751, 9.147], [4.266, 1.364, 6.381], [8.49, 2.088, 6.751], [3.159, 6.142, 5.726], [2.283, 10.496, 5.41], [5.113, 0.453, 9.848], [1.145, 6.129, 9.526], [1.013, 2.189, 10.048], [5.033, 5.97, 10.499], [9.384, 10.019, 6.37], [2.674, 8.983, 5.924], [4.204, 9.258, 6.501], [2.622, 1.268, 6.394], [8.585, 3.684, 6.407], [8.774, 4.814, 7.587], [2.877, 6.382, 7.313], [2.224, 1.136, 9.605], [6.706, 0.15, 6.174], [2.934, 7.616, 5.042], [1.292, 8.655, 6.755], [0.814, 9.696, 12.783], [8.154, 0.487, 6.901], [1.854, 2.555, 5.815], [8.19, 9.006, 10.51], [3.285, 4.625, 9.182], [5.626, 0.943, 13.722], [6.095, 5.2, 12.948], [9.471, 7.399, 6.973], [0.533, 4.782, 13.661], [7.084, 4.106, 5.816], [6.596, 3.095, 14.86], [0.792, 9.331, 14.343], [6.454, 1.187, 10.474], [3.301, 9.368, 12.919], [10.009, 3.853, 5.56], [5.543, 4.683, 7.963], [4.37, 3.237, 13.354], [7.098, 7.133, 11.616], [8.297, 7.406, 10.586], [5.92, 3.646, 10.161], [2.106, 9.307, 11.823], [2.164, 1.002, 7.953], [5.676, 6.381, 11.933], [2.068, 5.464, 8.376], [2.054, 8.616, 15.185], [3.809, 1.488, 9.867], [8.626, 2.839, 10.321], [8.352, 6.4, 7.606], [6.032, 5.204, 6.49], [10.206, 9.215, 8.747], [9.381, 3.324, 22.314], [1.875, 10.185, 21.695], [1.965, 1.605, 20.204], [7.78, 9.846, 13.912], [7.576, 7.003, 14.447], [4.548, 1.22, 20.173], [3.318, 8.585, 22.144], [7.697, 8.816, 16.454], [10.256, 3.56, 18.172], [1.609, 10.119, 17.06], [9.96, 8.669, 23.958], [5.918, 3.746, 20.932], [1.906, 1.59, 23.62], [3.087, 1.549, 21.957], [0.632, 6.972, 16.279], [5.022, 5.68, 21.001], [9.149, 1.803, 18.037], [4.135, 3.367, 22.11], [8.692, 1.406, 22.109], [3.939, 1.859, 18.392], [3.326, 7.906, 20.276], [6.816, 4.741, 22.854], [5.891, 10.476, 21.079], [4.264, 4.049, 16.503], [9.772, 7.019, 22.073], [7.218, 7.732, 23.885], [5.943, 6.605, 22.933], [5.18, 9.022, 14.979], [9.886, 10.16, 21.819], [1.511, 3.541, 21.82], [1.987, 8.637, 23.774], [6.857, 1.933, 21.295], [1.802, 9.355, 18.907], [0.632, 6.911, 23.534], [1.729, 6.801, 21.835], [5.215, 3.654, 18.968], [8.831, 5.052, 18.7], [2.34, 5.19, 20.092], [1.898, 5.016, 23.843], [6.157, 3.482, 16.915], [1.323, 3.458, 14.19], [9.818, 1.812, 20.297], [0.473, 0.022, 19.983], [10.221, 8.355, 19.798], [8.726, 5.229, 22.075], [6.912, 5.251, 16.188], [1.052, 3.467, 19.754], [1.8, 7.742, 11.435], [1.482, 7.294, 19.751], [3.029, 5.162, 22.134], [0.518, 3.373, 23.514], [5.074, 6.849, 18.16], [8.388, 8.528, 22.48], [9.902, 1.408, 23.802], [8.818, 8.553, 18.243], [10.15, 5.172, 20.203], [10.486, 8.721, 17.09], [7.385, 10.322, 22.478], [5.96, 7.368, 19.878], [9.922, 5.199, 23.855], [1.849, 6.613, 17.835], [5.402, 8.377, 21.696], [7.412, 6.982, 21.447], [8.845, 10.439, 18.862], [3.948, 6.752, 23.195], [4.314, 0.009, 22.382], [2.515, 3.274, 18.352], [3.307, 0.527, 17.114], [7.529, 5.047, 14.29], [6.463, 9.291, 19.557], [7.716, 6.917, 18.829], [0.694, 10.258, 23.408], [10.096, 2.021, 14.43], [9.456, 4.501, 14.007], [6.6, 0.262, 15.616], [3.624, 5.226, 18.317], [5.698, 1.565, 17.233], [9.583, 6.21, 17.148], [4.817, 7.448, 12.759], [0.549, 0.984, 17.992], [10.12, 8.208, 14.603], [8.392, 8.495, 14.777], [3.984, 6.618, 15.152], [5.896, 7.252, 16.177], [3.339, 4.558, 14.63], [8.651, 1.484, 16.14], [0.908, 5.297, 12.149], [0.637, 0.216, 15.178], [5.868, 9.504, 12.629], [3.775, 8.156, 14.229], [7.789, 3.373, 18.09], [7.64, 4.574, 20.372]]}, "structure_after_r2SCAN": {"cell_angstrom": [10.5, 10.5, 29.0], "elements": "O O Si Si Si O O O Si O O Si O O Si O Si O Si Si O O O O O Si O Si O O O O Si O Si Si O O Si O O O O Si O O O O O O Si O O Si O O O O O O Si O Si O Si Si O O O Si Si O O O O O O O Hf O O Hf O Hf O Hf Hf O Hf O Hf Hf O O Hf O O O Hf O O O O O O Hf O O Hf O O Hf O O Hf O Hf O Hf O Hf Hf Hf O Hf O Hf O O O Hf O O O O O O O O O Hf O O Hf Dy O Dy Dy O O O O O Al O Dy Dy O O O Dy Al O O", "tags": "11100011100110011011101000011110000000100010011110101111001111101011100022111121112122111221121122212221122111211111211112212211121212112211111211111111111111111111", "positions_angstrom": [[4.786, 9.668, 10.68], [9.62, 0.435, 10.636], [9.971, 2.0, 10.778], [5.177, 0.056, 6.78], [10.236, 8.836, 7.166], [8.065, 0.122, 8.479], [1.274, 6.144, 14.508], [2.054, 10.255, 10.388], [7.009, 2.639, 10.729], [1.141, 4.42, 7.56], [4.697, 5.555, 5.6], [0.892, 6.636, 11.0], [6.992, 3.002, 12.314], [2.021, 5.082, 5.195], [1.091, 3.98, 5.994], [10.095, 2.363, 12.308], [5.754, 2.73, 13.386], [6.965, 6.523, 6.743], [9.002, 9.94, 9.581], [4.898, 4.709, 9.452], [9.862, 7.14, 11.124], [5.476, 10.496, 8.343], [8.101, 6.706, 9.154], [4.266, 1.364, 6.381], [8.49, 2.088, 6.751], [3.159, 6.142, 5.726], [2.283, 10.496, 5.41], [5.041, 0.461, 9.825], [1.147, 6.205, 9.46], [0.94, 2.142, 9.994], [5.075, 5.93, 10.542], [9.384, 10.019, 6.37], [2.674, 8.983, 5.924], [4.204, 9.258, 6.501], [2.622, 1.268, 6.394], [8.585, 3.684, 6.407], [8.774, 4.814, 7.587], [2.877, 6.382, 7.313], [2.205, 1.159, 9.576], [6.706, 0.15, 6.174], [2.934, 7.616, 5.042], [1.292, 8.655, 6.755], [0.871, 9.738, 12.599], [8.154, 0.487, 6.901], [1.854, 2.555, 5.815], [8.077, 8.935, 10.471], [3.274, 4.649, 9.203], [5.614, 1.153, 13.641], [5.845, 5.37, 13.159], [9.471, 7.399, 6.973], [0.568, 4.999, 13.586], [7.084, 4.106, 5.816], [6.573, 3.294, 14.745], [0.811, 9.532, 14.171], [6.371, 1.133, 10.591], [3.348, 9.519, 12.861], [10.009, 3.853, 5.56], [5.543, 4.683, 7.963], [4.313, 3.327, 13.127], [7.315, 6.75, 11.646], [8.361, 7.348, 10.591], [5.859, 3.55, 10.065], [2.21, 9.352, 11.718], [2.164, 1.002, 7.953], [5.724, 6.448, 11.945], [2.068, 5.464, 8.376], [2.055, 8.864, 15.083], [3.783, 1.546, 9.842], [8.566, 2.745, 10.205], [8.352, 6.4, 7.606], [6.032, 5.204, 6.49], [10.206, 9.215, 8.747], [9.483, 3.669, 22.075], [1.977, 10.53, 21.456], [2.178, 1.957, 19.873], [7.793, 10.081, 13.747], [7.617, 7.231, 14.367], [4.694, 1.598, 19.975], [3.419, 8.93, 21.905], [7.718, 9.135, 16.312], [10.253, 3.834, 17.966], [1.618, 10.342, 16.848], [10.061, 9.014, 23.72], [5.977, 4.055, 20.664], [2.007, 1.935, 23.381], [3.188, 1.894, 21.718], [0.558, 7.226, 16.088], [5.136, 6.021, 20.824], [9.163, 2.102, 17.884], [4.236, 3.712, 21.871], [8.794, 1.751, 21.87], [3.809, 2.18, 18.255], [3.399, 8.255, 20.049], [6.918, 5.086, 22.615], [6.002, 10.81, 20.834], [4.257, 4.264, 16.221], [9.874, 7.364, 21.834], [7.32, 8.077, 23.646], [6.045, 6.95, 22.694], [5.228, 9.275, 14.892], [9.988, 10.505, 21.58], [1.612, 3.886, 21.581], [2.088, 8.982, 23.535], [6.977, 2.278, 21.044], [1.843, 9.626, 18.7], [0.734, 7.256, 23.295], [1.831, 7.145, 21.596], [5.142, 4.005, 18.734], [8.835, 5.326, 18.434], [2.453, 5.531, 19.832], [2.0, 5.361, 23.604], [6.111, 3.686, 16.798], [1.355, 3.689, 14.132], [10.031, 2.19, 20.114], [0.556, 0.336, 19.76], [10.242, 8.712, 19.618], [8.827, 5.573, 21.836], [6.94, 5.458, 16.108], [1.092, 3.833, 19.522], [1.984, 7.765, 11.367], [1.524, 7.612, 19.546], [3.131, 5.506, 21.896], [0.619, 3.718, 23.275], [5.092, 7.122, 17.998], [8.49, 8.873, 22.241], [10.003, 1.753, 23.563], [8.762, 8.966, 18.165], [10.221, 5.55, 19.904], [10.41, 8.969, 16.961], [7.487, 10.667, 22.239], [6.012, 7.65, 19.673], [10.024, 5.544, 23.616], [1.798, 6.936, 17.634], [5.504, 8.721, 21.458], [7.519, 7.334, 21.206], [8.857, 10.836, 18.848], [4.049, 7.097, 22.956], [4.415, 0.354, 22.143], [2.444, 3.642, 18.039], [3.237, 0.868, 16.933], [7.539, 5.277, 14.231], [6.616, 9.569, 19.319], [7.757, 7.219, 18.548], [0.795, 10.603, 23.169], [10.131, 2.278, 14.359], [9.478, 4.731, 13.886], [6.616, 0.539, 15.5], [3.564, 5.573, 17.899], [5.66, 1.792, 17.12], [9.57, 6.277, 16.769], [5.0, 7.686, 12.647], [0.54, 1.212, 17.766], [10.118, 8.442, 14.46], [8.4, 8.762, 14.642], [4.032, 6.879, 15.108], [6.002, 7.518, 16.081], [3.458, 4.838, 14.332], [8.649, 1.734, 16.007], [0.983, 5.384, 12.047], [0.638, 0.435, 14.957], [5.873, 9.78, 12.531], [3.836, 8.397, 14.193], [7.768, 3.608, 17.964], [7.689, 4.93, 20.141]]}, "notes_on_the_results": {"known_limit": "Where our DFT code holds a lanthanide's 4f shell in the core, it uses pslibrary's PAW files with an added f projector. That projector was set by agreement with VASP, so a repeat in VASP isn't wholly independent. "}, "run_times": ["melt and quench of 2 cells with the learned potential PET-MAD, 64 runs (164 atoms): 2,226 to 5,604 s each on 4 vCPUs (AMD EPYC, Intel Xeon).", "r²SCAN relaxation in our DFT code, 128 runs (164 atoms): 126 to 999 s each on 16 vCPUs (AMD EPYC, Intel Xeon).", "HSE06 single point in our DFT code, 4 runs (164 atoms): 630 to 1,630 s each on 16 vCPUs (AMD EPYC, Intel Xeon)."]}